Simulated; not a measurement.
{"formula": "Ca3Pt3Al8", "space_group": "C2/m", "property": "electric field gradients and quadrupole couplings", "method": {"name": "r²SCAN", "program": "dft", "known_error": "These runs use's own PAW data, which differ from the ground state's."}, "notes": ["The gradients are for atoms at rest. Vzz is the tensor's principal value of largest size. A coupling is the size of eQVzz/h, for the isotope's tabulated quadrupole moment Q (Stone, IAEA, INDC(NDS)-0833, 2021). A site's number counts its element's sites in the structure's order.", "Spin–orbit coupling is left out, which can move the gradients at and beside Pt. In our tests it moved some heavy elements' by next to nothing, and Bi's in Bi₂Se₃ by over half."], "caution": "Some of these results are doubtful; see the notes after them.", "values": {"sites": {"Ca1": {"Vzz_1e21_V_per_m2": -2.06, "asymmetry": 0.78, "isotope": "43Ca", "quadrupole_coupling_size_MHz": 2.03, "highest_NQR_line_MHz": 0.406}, "Ca2": {"Vzz_1e21_V_per_m2": 0.68, "asymmetry": 0.53, "isotope": "43Ca", "quadrupole_coupling_size_MHz": 0.67, "highest_NQR_line_MHz": 0.139}, "Pt1": {"Vzz_1e21_V_per_m2": 2.85, "asymmetry": 0.2, "Vzz_axis": "at 69° to its shortest bond (to Al)"}, "Pt2": {"Vzz_1e21_V_per_m2": -20.7, "asymmetry": 0.43, "Vzz_axis": "at 26° to its shortest bond (to Al)"}, "Al1": {"Vzz_1e21_V_per_m2": -2.24, "asymmetry": 0.42, "isotope": "27Al", "quadrupole_coupling_size_MHz": 7.94, "highest_NQR_line_MHz": 2.31}, "Al2": {"Vzz_1e21_V_per_m2": 2.53, "asymmetry": 0.53, "isotope": "27Al", "quadrupole_coupling_size_MHz": 8.98, "highest_NQR_line_MHz": 2.57}, "Al3": {"Vzz_1e21_V_per_m2": 2.21, "asymmetry": 0.74, "isotope": "27Al", "quadrupole_coupling_size_MHz": 7.83, "highest_NQR_line_MHz": 2.16}, "Al4": {"Vzz_1e21_V_per_m2": 1.53, "asymmetry": 0.88, "isotope": "27Al", "quadrupole_coupling_size_MHz": 5.42, "highest_NQR_line_MHz": 1.46}}}, "structure": {"cell": {"a": 15.752, "b": 4.42, "c": 9.008, "beta": 123.91}, "sites": [["Ca", "2a", 0, 0, 0], ["Ca", "4i", 0.2858, 0, 0.2949], ["Pt", "2c", 0, 0, 0.5], ["Pt", "4i", 0.3426, 0, 0.9994], ["Al", "4i", 0.1331, 0, 0.423], ["Al", "4i", 0.1457, 0, 0.8524], ["Al", "4i", 0.3467, 0, 0.7219], ["Al", "4i", 0.4937, 0, 0.3269]], "relaxed_in": "r²SCAN", "starting_structure": "a calculated one from the Alexandria database"}, "ground_state": {"method": "r²SCAN", "program": "dft", "energy_above_hull_meV_per_atom": 85, "magnetic_order": "none"}, "notes_on_the_results": {"notes": ["At Pt1, a coarser mesh of k-points changes the gradient by 12%.", "By Löwdin's projections in the DFT code, Pt1's d orbitals hold 9.00 electrons, and dxy + dx²−y² − (dxz + dyz)/2 − dz² is 0.00, with z along the axis of Vzz; Pt2's d orbitals hold 9.07 electrons, and dxy + dx²−y² − (dxz + dyz)/2 − dz² is +0.03, with z along the axis of Vzz. These counts move charge from anions to cations, so they compare only between sites with like neighbours, and to about 0.03 electron. A positive imbalance makes Vzz more positive, but uneven p orbitals, which aren't counted, often outweigh it.", "The gradient at Pt1 and Pt2 is what is left of large parts that cancel.", "At Ca1, Ca2, Al1, Al2, Al3 and Al4, a coarser mesh of k-points may change the gradient by up to a quarter, or by 0.04 × 10²¹ V/m² where it is small.", "We haven't compared a gradient at Pt1 and Pt2 with measurement, so the known error doesn't cover it.", "Where the asymmetry is near 1, Vzz's sign and axis say little."]}, "run_times": {"this_property": ["r²SCAN single point with electric field gradients (14 atoms, 756 k-points): 87 s on 4 vCPUs (Intel Xeon).", "r²SCAN single point with electric field gradients on a coarser k-mesh as a check (14 atoms, 360 k-points): 76 s on 4 vCPUs (Intel Xeon).", "r²SCAN single point (14 atoms, 360 k-points): 14 s on 16 vCPUs (Intel Xeon).", "Together these used 15 vCPU-minutes."]}}